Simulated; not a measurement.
{"formula": "Ca5ZnO6", "space_group": "C2/m", "property": "effective masses", "method": {"name": "r²SCAN without spin–orbit coupling or phonons, as the bare bands' conductivity masses, averaged over each edge's carriers at 300 K", "program": "The DFT code and BoltzTraP2 26.3.1", "known_error": "We have no test on bands as narrow as its holes', whose masses depend strongly on the functional, and whose real carriers often hop as small polarons, while in our tests the electrons' masses of 12 semiconductors were 8% off HSE06's."}, "notes": ["A carrier's mass is the harmonic mean over directions.", "The distance to the next band is the least at one k-point, among the states within 0.1 eV of the edge.", "The remaining notes are on the crystal's structure and ground state.", "The gap in r²SCAN is typically 20 to 30% too narrow, by our tests."], "structure": {"cell": {"a": 5.769, "b": 10.009, "c": 5.758, "beta": 109.37}, "sites": [["Ca", "2a", 0, 0, 0], ["Ca", "4g", 0, 0.3361, 0], ["Ca", "4h", 0, 0.1672, 0.5], ["Zn", "2d", 0, 0.5, 0.5], ["O", "4i", 0.2589, 0, 0.7417], ["O", "8j", 0.2444, 0.3381, 0.7465]], "relaxed_in": "r²SCAN", "starting_structure": "a calculated one from the Alexandria database"}, "values": {"electron_mass_mₑ": 0.44, "electron_masses_by_direction_mₑ": {"along c": 0.43, "normal to the bc plane": 0.44, "along b": 0.46}, "electron_density_of_states_mass_mₑ": 0.43, "effective_density_of_conduction_states_at_300_K_per_cm3": 7.1e+18, "conduction_bottom_at": "Γ", "distance_to_the_next_conduction_band_eV": 1.99, "hole_mass_mₑ": 4.4, "hole_masses_by_direction_mₑ": {"at 24° from a": 3.3, "at 24° from the normal to the ab plane": 4.5, "along b": 6.1}, "hole_density_of_states_mass_mₑ": 11, "effective_density_of_valence_states_at_300_K_per_cm3": 8.9e+20, "valence_top_at": "Γ", "distance_to_the_next_valence_band_eV": 0.0}, "ground_state": {"method": "r²SCAN", "program": "dft", "energy_above_hull_meV_per_atom": 58, "magnetic_order": "none"}, "run_times": {"this_property": ["r²SCAN single point with band energies (12 atoms, 4×4×4 k-mesh, bands at 100 k-points): 15 s on 4 vCPUs (AMD EPYC).", "r²SCAN single point with band energies, 4 runs (12 atoms, 4×4×4 k-mesh): from 6 s (bands at 320 k-points) to 12 s (bands at 287 k-points) on 16 vCPUs (AMD EPYC), summing to 37 s.", "BoltzTraP2, band interpolation and Boltzmann transport (12 atoms, 7 bands, 636 irreducible k-points): 10 s on 4 vCPUs (Intel Xeon).", "Together these used 12 vCPU-minutes."]}}